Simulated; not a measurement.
{"formula": "KBa4Ti5O14F", "space_group": "P4/mmm", "property": "spin–orbit splittings at the band edges", "method": {"name": "r²SCAN with spin–orbit coupling", "program": "dft", "known_error": "In our tests on 11 semiconductors with no atom heavier than tellurium, r²SCAN's split-off energies were typically 5% under the measured ones (in Carrier and Wei, arXiv:cond-mat/0403409), while its gaps are usually too narrow, and its spin splittings have had only one test against measurement (Sakano et al., arXiv:1205.3005)."}, "notes": ["The bands, and so the gap, were made self-consistent with spin–orbit coupling, with no atom moved.", "The crystal has an inversion, which with time reversal keeps every level twofold, so no band's spins are split.", "The remaining notes are on the crystal's structure and ground state.", "The gap in r²SCAN is typically 20 to 30% too narrow, by our tests."], "values": {"r²SCAN_gap_without_the_coupling_eV": 1.5, "r²SCAN_gap_with_the_coupling_eV": 1.5, "valence_top_at": "M", "conduction_bottom_at": "Γ", "valence_spin_splitting_meV": 0, "valence_spin_splitting_coefficient_α_eV_Å": 0, "conduction_spin_splitting_meV": 0, "conduction_spin_splitting_coefficient_α_eV_Å": 0}, "structure": {"cell": {"a": 3.968, "c": 20.101}, "sites": [["K", "1a", 0, 0, 0], ["Ba", "2g", 0, 0, 0.1983], ["Ba", "2g", 0, 0, 0.3999], ["Ti", "1d", 0.5, 0.5, 0.5], ["Ti", "2h", 0.5, 0.5, 0.1044], ["Ti", "2h", 0.5, 0.5, 0.301], ["O", "2e", 0, 0.5, 0.5], ["O", "2h", 0.5, 0.5, 0.2003], ["O", "2h", 0.5, 0.5, 0.4001], ["O", "4i", 0, 0.5, 0.1016], ["O", "4i", 0, 0.5, 0.3006], ["F", "1c", 0.5, 0.5, 0]], "relaxed_in": "r²SCAN", "starting_structure": "a calculated one from the Materials Project"}, "ground_state": {"method": "r²SCAN", "program": "dft", "energy_above_hull_meV_per_atom": 27, "magnetic_order": "none"}, "notes_on_the_results": {"notes": ["Without the coupling, neither edge is a threefold level that lies clear of the other bands, so no split-off energy is given."]}, "run_times": {"this_property": ["r²SCAN+SOC single point with band energies (25 atoms, 32 k-points, with a search for the band edges over many further k-points): 25 s on 16 vCPUs (Intel Xeon)."]}}